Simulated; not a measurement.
{"formula": "CaPdPb", "space_group": "Pnma", "property": "plasma frequency and Fermi velocity", "method": {"name": "r²SCAN", "program": "The DFT code and BoltzTraP2 26.3.1", "known_error": "In our tests on 28 metals, its plasma frequencies missed the measured ones by 13% in the median and were mostly too high, most of all in the magnets Fe and FeSn, at 1.7 and 2.6 times the measured."}, "notes": ["BoltzTraP2 interpolated the bands from 330 irreducible k-points. The sums over the Fermi surface are at 300 K, without spin–orbit coupling. The plasma frequency is Drude's, unscreened. All electrons are taken to have one mean free path λ, which isn't calculated. Correlations that make electrons heavier are left out."], "structure": {"cell": {"a": 7.367, "b": 4.729, "c": 8.198}, "sites": [["Ca", "4c", 0.018, 0.25, 0.195], ["Pd", "4c", 0.2858, 0.25, 0.9015], ["Pb", "4c", 0.1774, 0.25, 0.5777]], "relaxed_in": "r²SCAN", "starting_structure": "a calculated one from the Materials Project"}, "values": {"plasma_frequency_eV": 3.66, "rms_fermi_velocity_1e5_m_per_s": 5.3, "resistivity_times_mean_free_path_1e-16_ohm_m2": 21.1, "lowest_plasma_frequency_eV": 3.29, "highest_plasma_frequency_eV": 3.86, "resistivity_times_mean_free_path_along_best_axis_1e-16_ohm_m2": 18.7, "resistivity_times_mean_free_path_along_worst_axis_1e-16_ohm_m2": 26.8}, "ground_state": {"method": "r²SCAN", "program": "dft", "energy_above_hull_meV_per_atom": 0, "magnetic_order": "none"}, "notes_on_the_results": {"notes": ["The plasma frequency is 3.86 eV along c, 3.81 along b and 3.29 along a, with a root mean square of 3.66. On their own k-mesh, these sums have 0.43 states per eV and atom at the Fermi level.", "The resistivity times λ is 18.7 × 10⁻¹⁶ Ω m² along c, 19.5 along b and 26.8 along a, with a harmonic mean of 21.1."]}, "run_times": {"this_property": ["r²SCAN single point with band energies, 5 runs (12 atoms, 168 k-points): from 13 s (bands at 60 k-points) to 28 s (bands at 320 k-points) on 16 vCPUs (AMD EPYC), summing to 1.7 min.", "BoltzTraP2, band interpolation and Boltzmann transport, 3 runs (12 atoms): from 4 s (8 bands, 60 irreducible k-points) to 6 s (8 bands, 330 irreducible k-points) on 4 vCPUs (AMD EPYC), summing to 15 s.", "Together these used 28 vCPU-minutes."]}}